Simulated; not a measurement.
{"formula": "Cs2SrCaF6", "space_group": "P4/mmm", "property": "orbital make-up of the electronic states", "method": {"name": "r²SCAN, with Löwdin's projections of the states", "program": "our DFT code", "known_error": "In our tests on 61 crystals, our DFT code and VASP agreed within 0.05 eV on a centre and 1 point on a share nine times in ten, but another choice of orbitals often changes a share by 10 to 60% of itself, and typically moves a centre by 0.1 eV, or by 0.3 for an early metal's d and 0.7 for a metal's p."}, "notes": ["Our DFT code projects the states on free atoms' orbitals, made orthogonal by Löwdin's method, and our own script averages over energy, so counts and shares are approximate.", "A shell's centre is the mean energy of the middle 80% of its filled states, over all its element's atoms, and its marks are the means around their 10% and 90% points. Its count includes its share of the bonds, so a formally empty shell has one too.", "What a shell has below the lowest energy that is counted, as in the 2s bands of N, O and F, is left out, so its count can be short.", "Energies are from the valence-band top, and states are counted down to −12 eV, or −17 for Cs 5p. A shell may have gaps between its marks, so its centre is a mean and needn't be a level. Weight in a distant band can pull a mark far out, and the centre too.", "The shares of the highest filled and the lowest empty state are means over any states that are degenerate with them. Those within 0.3 eV can differ, since a flatter band nearby can outweigh that state.", "The empty d shells of Sr and Ca are projected on for the shares, and not for the counts.", "The empty d shell of Cs isn't projected on, so the other atoms' shares take in part of that weight.", "The d shells of Sr and Ca are wide enough to take in part of the neighbours' states, so their weight in the filled states can be too high.", "These states are calculated without spin–orbit coupling, which would split Cs 5p.", "The remaining notes are on the crystal's structure and ground state.", "The gap of a halide in r²SCAN is typically 25 to 35% too narrow, by our tests."], "caution": "Some of these results are doubtful; see the notes after them.", "structure": {"cell": {"a": 4.653, "c": 9.263}, "sites": [["Cs", "2g", 0, 0, 0.2575], ["Sr", "1c", 0.5, 0.5, 0], ["Ca", "1d", 0.5, 0.5, 0.5], ["F", "2e", 0, 0.5, 0.5], ["F", "2f", 0, 0.5, 0], ["F", "2h", 0.5, 0.5, 0.2608]], "relaxed_in": "r²SCAN", "starting_structure": "a calculated one from the Alexandria database"}, "values": {"filled_shells": {"Cs 5p": {"electrons_per_atom": 5.9, "centre_eV": -4.66, "lower_mark_eV": -4.8, "upper_mark_eV": -4.2}, "F 2p": {"electrons_per_atom": 5.8, "centre_eV": -0.61, "lower_mark_eV": -1.2, "upper_mark_eV": -0.2}}, "shares_within_0.3_eV_of_the_valence_band_top_percent": {"F 2p": 97, "the rest": 3}, "shares_within_0.3_eV_of_the_conduction_band_bottom_percent": {"F 2p": 1, "the rest": 99}, "shares_of_the_highest_filled_state_percent": {"F 2p": 94, "the rest": 6}, "shares_of_the_lowest_empty_state_percent": {"the rest": 100}}, "ground_state": {"method": "r²SCAN", "program": "our DFT code", "energy_above_hull_meV_per_atom": 21, "magnetic_order": "none"}, "notes_on_the_results": {"notes": ["The highest energy at which Cs 5p holds most of the states is −4.39 eV, and the next band begins 2.80 eV above that.", "The rest of the states lies in shells that aren't named, such as most elements' outer s, or in no orbital, as between the atoms. At the conduction-band bottom it is so large that the named shells are a poor description. Most metals' empty p shells aren't projected on, so their neighbours' counts and shares take in part of that weight."]}, "run_times": {"this_property": ["Our DFT code, r²SCAN single point with density of states, 2 runs (10 atoms, 108 k-points, 864-point k-mesh for the density of states): 8 to 26 s each on 16 vCPUs (Intel Xeon).", "Of these, the runs added for the analysis of the shells (methods run: r²SCAN) used 6.9 vCPU-minutes.", "Of these, the runs added for the analysis of the band edges (methods run: r²SCAN) used 2.1 vCPU-minutes.", "A calculation may also rest on runs that weren't added for it."]}}